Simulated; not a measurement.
{"formula": "CaMnRuO6", "space_group": "P312", "property": "magnetic moments under pressure", "method": {"name": "r²SCAN+U (U = 1.7 eV on Mn), from cells of slightly less and more volume with the shape and atoms relaxed, at 0 K", "program": "dft", "known_error": "In our tests of r²SCAN on three strongly magnetic metals, the net moment's fall with pressure was within 12% of the measured one in two of them, but three times too small in YFe₂, and in 29 crystals whose d ln m/d ln V was 1 or more, another meta-GGA found no magnetic order in half, and typically differed by a factor of two in the rest."}, "notes": ["The remaining notes are on the crystal's structure and ground state.", "r²SCAN+U can choose the wrong magnetic order, or give one to a crystal that really has none."], "caution": "The crystal's structure or ground state is in some doubt; see the notes after the results.", "structure": {"cell": {"a": 5.021, "c": 4.993}, "sites": [["Ca", "1a", 0, 0, 0], ["Mn", "1d", "1/3", "2/3", 0.5], ["Ru", "1f", "2/3", "1/3", 0.5], ["O", "6l", 0.0036, 0.3747, 0.7088]], "relaxed_in": "r²SCAN+U (U = 1.7 eV on Mn)", "starting_structure": "a calculated one from the Alexandria database"}, "values": {"log_moment_slope_with_log_volume": 0.26, "hydrostatic_bulk_modulus_GPa": 102}, "ground_state": {"method": "r²SCAN+U", "program": "dft", "energy_above_hull_meV_per_atom": 35, "magnetic_order": "ferrimagnetic", "kind_of_order_is_decided_in_this_method": false}, "notes_on_the_results": {"notes": ["With 2% less and more volume (steps of 0.02 in ln V), and the shape and atoms relaxed, in the same magnetic order, the pressure changes by +2.13 and −1.94 GPa, which is a bulk modulus of 102 GPa. Each 1% of volume changes a by 0.14% and c by 0.71%.", "The integral of the spin density's size, which is 0.55 μB per atom, changes by −0.53% when squeezed and by +0.52% when stretched, so d ln m/d ln V is 0.26. The net moment doesn't change.", "The remaining notes are on the crystal's structure and ground state.", "The magnetic order is undecided, since the lowest states are too close to rank with confidence.", "The Ru ions lie on a symmetry axis and, by a rough count from the net moment, may have their d level partly filled. Uniform strains that split it led to no clearly lower state, but no run started from a Jahn–Teller distortion that alternates from ion to ion. So r²SCAN+U could have missed a gap that needs such a distortion, or an order of the orbitals or charges.", "The crystal comes out as a metal with its U, which suits insulators: a U favours moments, and an order of charges or orbitals that would open a gap can be missed.", "The ground state leaves out spin–orbit coupling, which is strong on Ru, and can change or remove the moments, and with them the order and any gap."]}, "run_times": {"this_property": ["r²SCAN+U relaxation in a fixed cell, 5 runs (9 atoms, 10×10×10 k-mesh, spin-polarised): from 17 s (1 step) to 45 s (3 steps) on 16 vCPUs (AMD EPYC), summing to 2.2 min."]}}